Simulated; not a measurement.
{"what": "The passage of one Cr atom through monolayer 1H-WSe₂ with no defect.", "series": ["Metals through monolayer 1H-WSe₂ with no defect (the metal changes)", "Cr through monolayer 1H-WSe₂ with no defect, under biaxial tension (the strain changes)", "Cr through openings in monolayer 1H-WSe₂ (the opening changes)", "Cr through sheets with no defect (the sheet changes)"], "method": "Plane-wave PAW DFT in our DFT code, with a smooth cutoff about 480 eV, Gaussian smearing of 0.01 eV, a dipole correction and a search for lower electronic states at each minimum and top. Structures, and every value that names no other method, are from r²SCAN+rVV10 on Γ alone, at its own lattice constant. The values of HSE06+rVV10, rev-vdW-DF2, RPBE are single points at those structures, and not their own minima or saddles. HSE06's rVV10 has our DFT code's own fitted damping. RPBE has no dispersion. Each value under energies includes the change that r²SCAN+rVV10 gave on a Γ-centred 3×3 k-mesh. The periodic cell is neutral, with one guest, and the sheet free-standing, with no substrate, metal film or field. Energies are static, with no zero-point or thermal terms, and with collinear spin and no spin–orbit coupling.", "search": "The learned potential PET-MAD-S 1.6 proposed the structures: it dropped the atom on up to ten spots of each face (or of one, where they're alike) and put it at 16 random places in the sheet, all within 2.5 Å of the cell's middle, and relaxed 12 ways through, of which 1 had its minima relaxed in DFT. The minima and tops given here were then relaxed in r²SCAN+rVV10, with every atom free and the cell fixed, the tops by a climbing elastic band. The atom was also dropped on any of the usual sites that those lacked in r²SCAN+rVV10 itself. The path is the lowest over all those hops, which may be joined through copies by symmetry. Hops that looked far lower than the highest weren't climbed. No path was tried on which the atom stays behind in place of one of the sheet's, so a lower route may exist. The landings and the path were chosen on the coarser k-mesh. In choosing the deepest minimum, one more within 0.15 eV of the lowest was also compared on the finer one.", "lab_check": "The barriers are unchecked, as we found no measured one for a metal's passage through a known opening. Against related measurements, mostly on supported sheets or bulk crystals, r²SCAN+rVV10 missed two of our marks. Taking a top under the free atom's energy plus 0.3 eV as passable, it gave 4 of 5 reported outcomes (3 of them inferred with DFT's help), but not the only one that was blocked, Au at bilayer silica. For K on graphene it gave a binding 46% (0.46 eV) stronger, and a height just over 7% lower, than those on graphite, against marks of 25% and 7%. It met our marks on 6 bond lengths in graphene's holes (1.2% off on average; 4 are EXAFS fits of N-doped carbon powders) and on adatoms' sites and magnetism (5 of 6 right, but not Co's site).", "known_errors": "The search can miss a lower path or minimum. A second one, with other random starts and twice the effort, moved 5 of 58 random cases' barriers by over 0.1 eV: one down by 0.4 eV (53%), and four up by 8 to 14%. Another learned potential led DFT to a barrier over 0.1 eV lower in 2 of 27 (by 4 to 5%), and to such a deeper minimum in 1 of 28 (by 7% of its binding). Cells about twice as large moved 10 barriers by 0.05 eV on average (1.5% of their mean, but 45% of the smallest), and their binding energies by up to 7%, though the cases that depend most on the k-mesh weren't among them. In 4 cases VASP, on the same structures, differed by up to 0.02 eV in the barrier (at most 8%) and up to 0.13 eV in the binding energy (29% of that one).", "definitions": "A minimum counts if the guest has pulled none of the sheet's atoms from its place, or else only where no other was found. A landing is the lowest such one that an atom dropped from that side relaxed into, which can lie within the sheet, or at which the proposed paths stopped at over 2.2 Å from the middle on that side, if the way from there has the same top. A barrier is the path's top over that landing, so it leaves out the energy to get away again afterwards. The binding energy is the free atom's and the empty sheet's, less that of the deepest minimum that counts, which needn't lie on the path. A height is over the sheet's middle plane, as that lies about the atom. The solid metal is antiferromagnetic bcc Cr.", "empty_sheet": {"cell": "W27Se54", "unstrained_lattice_constant_A": 3.299, "faces_are_alike": true, "widest_straight_channel_radius_to_the_nuclei_A": 1.9, "cell_moment_muB": {"r²SCAN+rVV10": 0.0, "HSE06+rVV10": 0.0, "rev-vdW-DF2": 0.0, "RPBE": 0.0}, "highest_filled_and_lowest_empty_level_from_the_upper_vacuum_eV": {"r²SCAN+rVV10": [-5.34, -3.64], "HSE06+rVV10": [-5.56, -3.5]}}, "free_atom_moment_muB": {"r²SCAN+rVV10": 6.0, "HSE06+rVV10": 6.0, "rev-vdW-DF2": 6.0, "RPBE": 6.0}, "outcome": "In r²SCAN+rVV10 the cell's moment is 6 μB at the upper landing and 2 at the top, so the barrier assumes that the spin changes freely on the way.", "energies": {"barrier_from_above_eV": {"r²SCAN+rVV10": 2.48, "HSE06+rVV10": 2.86, "rev-vdW-DF2": 1.99, "RPBE": 2.28}, "binding_energy_eV": {"r²SCAN+rVV10": 0.89, "HSE06+rVV10": 0.75, "rev-vdW-DF2": 0.89, "RPBE": 0.41}, "top_over_the_free_atom_eV": {"r²SCAN+rVV10": 1.59, "HSE06+rVV10": 2.1, "rev-vdW-DF2": 1.11, "RPBE": 1.87}, "deepest_minimum_over_the_solid_metal_eV": {"r²SCAN+rVV10": 2.86}, "top_over_the_solid_metal_eV": {"r²SCAN+rVV10": 5.34}}, "agreement": {"barrier_from_above": "The 4 functionals span 0.87 eV (35% of r²SCAN+rVV10's value), and agree on the sign.", "binding_energy": "The 4 functionals span 0.48 eV (54% of r²SCAN+rVV10's value), and agree on the sign.", "top_over_the_free_atom": "The 4 functionals span 0.99 eV (62% of r²SCAN+rVV10's value), and agree on the sign."}, "rates": {"about": "log₁₀ of the passages a second of an atom at the upper landing, by Arrhenius's law with an assumed, and not calculated, attempt frequency of 10¹³ per second. It leaves out getting away on the far side, and the atom's leaving by easier ways.", "at_100_C": {"r²SCAN+rVV10": -20.5, "HSE06+rVV10": -25.6, "rev-vdW-DF2": -13.9, "RPBE": -17.8, "spread_in_decades": 11.8}, "at_400_C": {"r²SCAN+rVV10": -5.6, "HSE06+rVV10": -8.4, "rev-vdW-DF2": -1.9, "RPBE": -4.1, "spread_in_decades": 6.5}}, "landing_from_above": {"height_A": 3.45, "nearest_neighbours_A": {"Se": [2.64, 2.64, 2.64]}, "guest_hirshfeld_moment_muB": 5.0, "guest_bader_charge_e": 0.47, "largest_move_of_a_sheet_atom_A": 0.06, "cell_moment_muB": {"r²SCAN+rVV10": 6.0, "HSE06+rVV10": 6.0, "rev-vdW-DF2": 6.0, "RPBE": 6.0}, "highest_filled_and_lowest_empty_level_from_the_upper_vacuum_eV": {"r²SCAN+rVV10": [-4.14, -3.65], "HSE06+rVV10": [-4.03, -3.47]}}, "top_of_the_path": {"height_A": 1.5, "nearest_neighbours_A": {"Se": [2.25, 2.37, 2.37], "W": [2.35]}, "guest_hirshfeld_moment_muB": 2.7, "guest_bader_charge_e": 0.88, "sheet_bonds_opened": ["Se–W from 2.53 to 4.34 Å"], "largest_move_of_a_sheet_atom_A": 0.93, "cell_moment_muB": {"r²SCAN+rVV10": 2.0, "HSE06+rVV10": 2.0, "rev-vdW-DF2": 2.0, "RPBE": 2.0}, "highest_filled_and_lowest_empty_level_from_the_upper_vacuum_eV": {"r²SCAN+rVV10": [-5.05, -4.74], "HSE06+rVV10": [-5.27, -4.68]}, "energy_of_bending_the_sheet_alone_eV": 5.58}, "path": {"about": "From above to below, in r²SCAN+rVV10, without the finer mesh. Energies count from the landing from above, and the images' include the smearing's entropy.", "steps": [{"minimum_eV": 0.0, "height_A": 3.45, "nearest_neighbours_A": {"Se": [2.64, 2.64, 2.64]}}, {"hop": "climbed", "top_eV": 0.15, "images_height_A": [3.45, 3.57, 3.69, 3.77, 3.78, 3.75, 3.71, 3.68, 3.65], "images_eV": [0.0, 0.04, 0.1, 0.14, 0.15, 0.14, 0.12, 0.11, 0.1], "images_cell_moment_muB": [6.0, 6.0, 6.0, 6.0, 6.0, 6.0, 6.0, 6.0, 6.0]}, {"minimum_eV": 0.1, "height_A": 3.65, "nearest_neighbours_A": {"Se": [2.75, 2.75, 2.75]}}, {"hop": "a copy of another by symmetry", "top_eV": 2.4, "images_height_A": [3.65, 3.78, 3.53, 3.2, 2.71, 2.08, 1.5, 0.93, 0.62], "images_eV": [0.1, 0.15, 0.03, 0.11, 0.81, 1.56, 2.4, 1.93, 1.79], "images_cell_moment_muB": [6.0, 6.0, 6.0, 6.0, 4.0, 4.0, 2.0, 2.0, 2.0], "its_dips_relaxed": [{"minimum_eV": 0.0, "height_A": 3.45, "nearest_neighbours_A": {"Se": [2.64, 2.64, 2.64]}}]}, {"minimum_eV": 1.79, "height_A": 0.62, "nearest_neighbours_A": {"Se": [2.3, 2.35, 2.52, 2.53], "W": [2.36, 2.87, 2.87]}}, {"hop": "a copy of another by symmetry", "top_eV": 2.09, "images_height_A": [0.62, 0.53, 0.43, 0.34, 0.24, 0.12, 0.05, -0.0], "images_eV": [1.79, 1.81, 1.86, 1.95, 2.09, 1.81, 1.67, 1.63], "images_cell_moment_muB": [2.0, 2.0, 2.0, 2.0, 2.0, 2.0, 2.0, 2.0]}, {"minimum_eV": 1.63, "height_A": 0.0, "nearest_neighbours_A": {"Se": [2.34, 2.34, 2.55, 2.55], "W": [2.42, 2.62, 2.8]}}, {"hop": "climbed", "top_eV": 2.09, "images_height_A": [0.0, -0.05, -0.12, -0.24, -0.34, -0.43, -0.53, -0.62], "images_eV": [1.63, 1.67, 1.81, 2.09, 1.95, 1.86, 1.81, 1.79], "images_cell_moment_muB": [2.0, 2.0, 2.0, 2.0, 2.0, 2.0, 2.0, 2.0]}, {"minimum_eV": 1.79, "height_A": -0.62, "nearest_neighbours_A": {"Se": [2.3, 2.35, 2.52, 2.53], "W": [2.36, 2.87, 2.87]}}, {"hop": "climbed", "top_eV": 2.4, "images_height_A": [-0.62, -0.93, -1.5, -2.08, -2.71, -3.2, -3.53, -3.78, -3.65], "images_eV": [1.79, 1.93, 2.4, 1.56, 0.81, 0.11, 0.03, 0.15, 0.1], "images_cell_moment_muB": [2.0, 2.0, 2.0, 4.0, 4.0, 6.0, 6.0, 6.0, 6.0], "its_dips_relaxed": [{"minimum_eV": 0.0, "height_A": -3.45, "nearest_neighbours_A": {"Se": [2.64, 2.64, 2.64]}}]}, {"minimum_eV": 0.1, "height_A": -3.65, "nearest_neighbours_A": {"Se": [2.75, 2.75, 2.75]}}, {"hop": "climbed", "top_eV": 0.15, "images_height_A": [-3.65, -3.7, -3.79, -3.78, -3.77, -3.73, -3.64, -3.54, -3.45], "images_eV": [0.1, 0.11, 0.15, 0.15, 0.14, 0.12, 0.07, 0.02, 0.0], "images_cell_moment_muB": [6.0, 6.0, 6.0, 6.0, 6.0, 6.0, 6.0, 6.0, 6.0]}, {"minimum_eV": 0.0, "height_A": -3.45, "nearest_neighbours_A": {"Se": [2.64, 2.64, 2.64]}}], "higher_paths_tops_eV": [2.5]}, "structures": {"about": "Cartesian positions in Å, from r²SCAN+rVV10, of the guest and of 24 of the sheet's atoms about its way.", "cell": [[14.846, 8.572, 0.0], [-14.846, 8.572, 0.0], [0.0, 0.0, 17.0]], "empty": ["W 3.30 1.90 0.00", "Se -3.30 3.81 1.67", "Se -3.30 3.81 -1.67", "W 0.00 1.90 0.00", "Se 1.65 0.95 1.67", "Se 1.65 0.95 -1.67", "W -1.65 4.76 0.00", "Se 0.00 3.81 1.67", "Se 0.00 3.81 -1.67", "W 1.65 4.76 0.00", "Se 3.30 3.81 1.67", "Se 3.30 3.81 -1.67", "W 0.00 -3.81 0.00", "W -1.65 -0.95 0.00", "Se 0.00 -1.90 1.67", "Se 0.00 -1.90 -1.67", "W 1.65 -0.95 0.00", "Se 3.30 -1.90 1.67", "Se 3.30 -1.90 -1.67", "Se -3.30 -1.90 1.67", "Se -3.30 -1.90 -1.67", "W -3.30 1.90 0.00", "Se -1.65 0.95 1.67", "Se -1.65 0.95 -1.67"], "landing_from_above": ["Cr 0.00 1.90 3.49", "W 3.30 1.91 0.01", "Se -3.31 3.82 1.68", "Se -3.30 3.81 -1.66", "W 0.00 1.90 0.04", "Se 1.68 0.93 1.71", "Se 1.64 0.96 -1.64", "W -1.66 4.76 0.01", "Se 0.00 3.85 1.71", "Se 0.00 3.80 -1.64", "W 1.66 4.76 0.01", "Se 3.31 3.82 1.68", "Se 3.30 3.81 -1.66", "W 0.00 -3.82 0.00", "W -1.65 -0.96 0.01", "Se 0.00 -1.92 1.68", "Se 0.00 -1.91 -1.66", "W 1.65 -0.96 0.01", "Se 3.30 -1.91 1.67", "Se 3.29 -1.90 -1.67", "Se -3.30 -1.91 1.67", "Se -3.29 -1.90 -1.67", "W -3.30 1.91 0.01", "Se -1.68 0.93 1.71", "Se -1.64 0.96 -1.64"], "top_of_the_path": ["Cr -0.39 1.68 1.57", "W 3.43 1.74 -0.13", "Se -3.32 3.87 1.78", "Se -3.30 3.73 -1.53", "W 0.73 2.33 -0.39", "Se 1.84 0.89 1.68", "Se 1.83 0.72 -1.86", "W -1.69 4.83 0.04", "Se 0.04 4.01 1.68", "Se -0.11 4.09 -1.86", "W 1.57 4.96 -0.13", "Se 3.24 3.78 1.46", "Se 3.24 3.77 -1.74", "W -0.01 -3.81 0.06", "W -1.70 -0.98 0.26", "Se 0.04 -1.95 1.78", "Se -0.07 -1.87 -1.53", "W 1.69 -1.02 0.04", "Se 3.37 -1.95 1.67", "Se 3.32 -1.97 -1.65", "Se -3.44 -2.06 1.76", "Se -3.26 -1.85 -1.55", "W -3.35 1.88 0.26", "Se -2.25 0.61 2.25", "Se -1.46 1.06 -1.23"]}, "run_times": ["relaxation with r²SCAN+rVV10 in our DFT code (3 atoms): 8 s on 8 vCPUs (AMD EPYC).", "starting structures, relaxed by the learned potential PET-MAD-S 1.6 (81 atoms): 38 s on 4 vCPUs (AMD EPYC).", "r²SCAN+rVV10 relaxations in our DFT code, with searches for lower electronic states, 15 runs (81 to 82 atoms): 138 to 1,451 s each on 16 vCPUs (AMD EPYC, Intel Xeon).", "a search for resting places and paths, by the learned potential PET-MAD-S 1.6 (82 atoms): 2,438 s on 8 vCPUs (AMD EPYC).", "r²SCAN+rVV10 climbing elastic band in our DFT code, with a search for lower electronic states at its top, 5 runs (82 atoms): 2,279 to 3,208 s each on 16 vCPUs (AMD EPYC, Intel Xeon).", "single points in our DFT code, with searches for lower electronic states, by r²SCAN+rVV10, rev-vdW-DF2, RPBE, 5 runs (1 to 82 atoms): 35 to 1,323 s each on 16 vCPUs (AMD EPYC, AMD EPYC 9755, Intel Xeon).", "HSE06+rVV10 single point in our DFT code, started from r²SCAN+rVV10's, with searches for lower electronic states, 4 runs (1 to 82 atoms): 17 to 57 s each on one H200.", "single points in our DFT code, with searches for lower electronic states, by r²SCAN+rVV10 (81 atoms): 238 s on 16 vCPUs (Intel Xeon).", "r²SCAN+rVV10 relaxation of the solid metal in our DFT code (2 atoms): 10 s on 8 vCPUs (AMD EPYC)."]}